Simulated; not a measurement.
{"formula": "Ba2TeSe2", "space_group": "I4/mmm", "property": "point defect", "of": {"defect": "Se vacancy"}, "method": {"name": "HSE06 supercell at one k-point, with the atoms held where r²SCAN+rVV10 left them after a search in PBEsol, and corrected for its size", "program": "VASP 6.6.1, with our DFT code for the band gap and the permittivities, and pydefect 0.10.1 for the correction", "known_error": "Seven anion vacancies' levels were 0.5 eV from measured ones on average."}, "notes": ["Charges from +2 to −2 were calculated, in a supercell of 50 atoms whose images lie 11.0 Å apart. There, at one mean-value k-point, away from Γ, VASP relaxed twelve defect structures with PBEsol, and then, with r²SCAN+rVV10, the best at each charge that the defect held. A relaxation stops, often at its first step in the second functional, once it is predicted to gain under 4 meV more in the first or 8 meV in the second, and that gain is counted. One that runs out of steps may have up to 50 meV left. The size correction (after Kumagai and Oba) uses a static permittivity of 12 to 27 by axis.", "The remaining notes are on the crystal's structure and ground state.", "The gap in r²SCAN+rVV10 is typically 20 to 30% too narrow, by our tests."], "caution": "Some of these results are doubtful; see the notes after them.", "structure": {"cell": {"a": 4.527, "c": 16.624}, "sites": [["Ba", "4e", 0, 0, 0.3676], ["Te", "2a", 0, 0, 0], ["Se", "4e", 0, 0, 0.1709]], "relaxed_in": "r²SCAN+rVV10", "starting_structure": "a calculated one from the Alexandria database"}, "values": {"host_band_gap_eV": 1.97, "stable_charges": [2, 0], "transition_levels": [{"charges": "+2/0", "above_valence_band_eV": 0.25, "below_conduction_band_eV": 1.72}]}, "ground_state": {"method": "r²SCAN+rVV10", "program": "our DFT code", "energy_above_hull_meV_per_atom": 30, "magnetic_order": "none"}, "notes_on_the_results": {"notes": ["VASP then ran HSE06 on three of the defect's structures and on the perfect cell, with the atoms held. Those are the states that were stable in r²SCAN or might become so, and the hybrid hasn't tested any other charge. The valence-band top is the perfect cell's highest level, moved by r²SCAN's step from its k-point to the true top, and the gap of 2.0 eV is HSE06's by our DFT code. These values leave out spin–orbit coupling, which narrows the ground state's gap by 0.09 eV.", "As the Fermi level rises through the gap, the defect's charge goes from +2 to 0. (+2/0) lies 0.25 eV above the valence-band top and 1.72 eV below the conduction-band bottom. It takes more than one electron at once (negative U), and there the charge +1 lies 0.17 eV higher. No negative state was found to be stable in the gap.", "Counting from the valence-band top, the study from r²SCAN+rVV10's energies, in the same gap, has (+2/0) at 0.16 eV.", "At a charge of 0, one Te atom nearby moves 2.4 Å, into the empty site, and then has 5 Ba at 3.33 to 3.56 Å. At a charge of +2, one Se atom nearby moves 1.1 Å towards the site, and then has 1 Te at 2.59 Å.", "That near the valence-band top, and at so high a charge, (+2/0) may not lie in the gap at all, given the error of the correction for the cell's size.", "At a charge of 0 it has in effect become Te on Se's site beside a vacancy of Te. No barrier to that change was calculated, so a plain vacancy may persist, with other levels. Only the nearest neighbours are listed, so longer bonds may be left out."]}, "run_times": {"this_property": ["Our DFT code, r²SCAN single point, 2 runs (5 atoms): 6 s (75 k-points) and 6 s (243 k-points) on 4 vCPUs (AMD EPYC).", "Our DFT code, r²SCAN single point with band energies, 3 runs (5 atoms, 75 k-points): from 7 s (bands at 16 k-points) to 11 s (bands at 56 k-points) on 4 vCPUs (AMD EPYC), summing to 25 s.", "Our DFT code, HSE06 single point with band energies (5 atoms, 75 k-points, bands at 5 k-points): 60 s on 16 vCPUs (Intel Xeon).", "Our DFT code, r²SCAN single point with band energies (5 atoms, 147 k-points, bands at 4 k-points): 6 s on 4 vCPUs (Intel Xeon).", "Our DFT code, r²SCAN DFPT Γ-point phonons, permittivity and Born charges with their ground state (5 atoms, 100 k-points, 600-point k-mesh for the density and further k-points of its own for the field's response): 98 s on 4 vCPUs (Intel Xeon).", "pydefect, finite-size charge corrections, 14 runs: 2 to 4 s each on 4 vCPUs, summing to 37 s.", "Its runs, timed or not, include those on the perfect crystal, and the semilocal search for the defect's structures."]}}